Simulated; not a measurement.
{"material": "Nb(110) on Pd₂Si(11−21) (Fe₂P structure)", "family": "metal films on ceramics with which they would react", "design": {"metal": "Nb(110)", "substrate": "Pd2Si(11-21)"}, "interface": "Nb(110) on Pd₂Si(11−21) (Fe₂P structure)", "metal_structure": "bcc", "model": "A clean film on a clean face, at 0 K. It is strained to a common cell with at least six of its atoms to a layer, and never to a smaller one or a multiple of that, even where the two lattices match, so it usually meets the face at many different sites. The work of adhesion is the work to part them, or twice the metal's surface energy if that is less. The contact angle follows from it by the Young–Dupré equation.", "method": "r²SCAN+rVV10 with PAW at 450 eV, in the DFT code. The learned potential PET-MAD searched for the face's reconstruction and the film's placing, and DFT relaxed the lowest that it found, with the ceramic's lower half held and the film's outer layers rigid. There is no dipole correction. Each material's crystal and surface energy, and an insulator's band edges, were calculated once beforehand, and aren't among this design's timed runs.", "check_against_measurements": {"summary": "This method failed its check. On 45 pairs that would react, changes in the work of adhesion were 1.3 J/m² from those of liquid drops, mostly read at second hand, where 0.45 was allowed and predicting none gives 0.94. Under half of the large changes had the right sign. The drops' works were divided by 0.78, for temperature. A real drop lies on the products of its reaction, while this film lies on the unreacted crystal. The angle was not scored, and the height and any barrier are unchecked.", "properties": {}}, "work_of_adhesion_J_per_m2": 3.85, "work_to_part_J_per_m2": 3.85, "work_to_part_before_sides_relax_J_per_m2": 4.21, "work_to_part_by_PET_MAD_J_per_m2": 3.22, "given_back_as_sides_relax_J_per_m2": {"film": 0.13, "ceramic": 0.23}, "contact_angle_degrees": 56, "metal_surface_energy_J_per_m2": 2.48, "ceramic_surface_energy_mean_of_both_faces_J_per_m2": 1.76, "first_layer_above_highest_ceramic_atom_angstrom": 2.01, "first_layer_to_nearest_ceramic_atom": {"Nb–Si": {"least_angstrom": 2.52, "mean_angstrom": 2.89, "film_atoms": 14, "film_atoms_near_the_least": 8, "near_means_within_angstrom": 0.35}, "Nb–Pd": {"least_angstrom": 2.58, "mean_angstrom": 2.82, "film_atoms": 14, "film_atoms_near_the_least": 10, "near_means_within_angstrom": 0.35}}, "in_the_top_angstrom_of_a_cell_of_the_bare_face": "3 Si and 6 Pd", "area_angstrom2": 106.2, "film_principal_strains": [0.0445, -0.054], "angle_as_laid_between_film_shortest_in_plane_bond_and_face_shortest_repeat_degrees": 20.3, "k_mesh": [4, 2, 1], "crystals": ["Pd₂Si is indexed in P-62m, with a = 6.460 Å, c = 3.479 Å, as DFT relaxed it. It started from the Crystallography Open Database's entry 9017376, which PET-MAD relaxed first."], "structure_relaxed_by_PET_MAD": {"cell_angstrom": [[-1.195, 7.239, 0.0], [-14.675, 0.0, 0.0], [0.0, 0.0, 28.306]], "elements": ["Si", "Si", "Pd", "Pd", "Pd", "Pd", "Pd", "Pd", "Pd", "Pd", "Pd", "Pd", "Pd", "Pd", "Si", "Si", "Si", "Si", "Si", "Si", "Pd", "Pd", "Pd", "Pd", "Pd", "Pd", "Pd", "Pd", "Pd", "Pd", "Pd", "Pd", "Si", "Si", "Si", "Si", "Si", "Si", "Pd", "Pd", "Pd", "Pd", "Pd", "Pd", "Pd", "Pd", "Pd", "Pd", "Pd", "Pd", "Si", "Si", "Si", "Si", "Si", "Si", "Pd", "Pd", "Pd", "Pd", "Pd", "Pd", "Pd", "Pd", "Pd", "Pd", "Pd", "Pd", "Si", "Si", "Si", "Si", "Nb", "Nb", "Nb", "Nb", "Nb", "Nb", "Nb", "Nb", "Nb", "Nb", "Nb", "Nb", "Nb", "Nb", "Nb", "Nb", "Nb", "Nb", "Nb", "Nb", "Nb", "Nb", "Nb", "Nb", "Nb", "Nb", "Nb", "Nb", "Nb", "Nb", "Nb", "Nb", "Nb", "Nb", "Nb", "Nb", "Nb", "Nb", "Nb", "Nb", "Nb", "Nb", "Nb", "Nb", "Nb", "Nb", "Nb", "Nb", "Nb", "Nb", "Nb", "Nb", "Nb", "Nb", "Nb", "Nb"], "positions_angstrom": [[-2.716, 5.429, 5.525], [-10.053, 5.429, 5.525], [-1.208, 7.215, 5.5], [-8.545, 7.215, 5.5], [-5.595, 2.074, 5.972], [-12.932, 2.074, 5.972], [-5.034, 4.941, 5.963], [-12.371, 4.941, 5.963], [-2.824, 3.063, 5.966], [-10.161, 3.063, 5.966], [-2.591, 0.247, 6.527], [-9.928, 0.247, 6.527], [-7.85, 4.726, 6.533], [-15.187, 4.726, 6.533], [-0.731, 2.037, 6.469], [-8.068, 2.037, 6.469], [-6.381, 6.849, 6.421], [-13.719, 6.849, 6.421], [-4.485, 3.353, 7.716], [-11.822, 3.353, 7.716], [-2.925, 5.198, 7.933], [-10.262, 5.198, 7.933], [-7.305, 0.107, 8.315], [-14.642, 0.107, 8.315], [-6.812, 2.895, 8.343], [-14.149, 2.895, 8.343], [-4.584, 0.98, 8.31], [-11.921, 0.98, 8.31], [-2.254, 2.586, 8.727], [-9.591, 2.586, 8.727], [-5.613, 5.437, 8.727], [-12.95, 5.437, 8.727], [-3.669, 7.206, 8.978], [-11.006, 7.206, 8.978], [-0.825, 4.793, 8.978], [-8.162, 4.793, 8.978], [-6.152, 1.396, 10.175], [-13.506, 1.364, 10.092], [-4.577, 3.273, 10.206], [-11.925, 3.212, 10.201], [-2.823, 5.362, 10.792], [-10.206, 5.366, 10.84], [-1.176, 0.925, 10.74], [-8.446, 0.911, 10.735], [-7.483, 6.259, 10.71], [-14.804, 6.248, 10.681], [-7.284, 3.454, 11.161], [-14.684, 3.473, 11.149], [-3.949, 0.656, 11.099], [-11.185, 0.446, 11.063], [-5.285, 5.371, 11.299], [-12.704, 5.178, 11.398], [-2.519, 2.845, 11.421], [-9.733, 2.895, 11.274], [-1.736, 6.656, 12.624], [-9.084, 6.619, 12.707], [-6.21, 1.177, 12.758], [-13.485, 1.241, 12.481], [-4.758, 3.638, 13.046], [-11.548, 3.175, 12.977], [-4.015, 6.416, 13.286], [-11.481, 6.007, 13.394], [-1.998, 4.279, 13.321], [-9.092, 4.314, 13.332], [-6.726, 5.783, 13.332], [-14.312, 5.788, 13.345], [-1.287, 1.611, 13.48], [-9.129, 1.391, 13.377], [-7.071, 3.15, 13.694], [-13.95, 3.365, 13.595], [-3.844, 1.413, 13.581], [-11.592, 0.774, 13.746], [-16.681, 6.38, 15.571], [-18.247, 8.946, 15.858], [-19.98, 6.837, 15.707], [-19.604, 11.571, 15.605], [-21.35, 9.441, 15.65], [-23.143, 7.4, 15.509], [-22.881, 12.031, 15.808], [-24.567, 9.996, 15.813], [-26.227, 7.897, 15.93], [-26.044, 12.532, 15.783], [-27.831, 10.473, 15.67], [-29.579, 8.425, 15.546], [-29.182, 13.075, 15.783], [-16.43, 11.061, 15.757], [-15.06, 6.116, 18.049], [-16.503, 8.683, 18.062], [-18.267, 6.625, 18.054], [-18.006, 11.291, 18.068], [-19.778, 9.198, 18.099], [-21.528, 7.123, 18.056], [-21.192, 11.8, 18.094], [-22.946, 9.722, 18.094], [-24.678, 7.645, 18.129], [-24.468, 12.301, 18.13], [-26.221, 10.227, 18.128], [-27.997, 8.165, 18.088], [-27.682, 12.81, 18.124], [-29.449, 10.753, 18.062], [-16.66, 6.362, 20.475], [-18.134, 8.947, 20.475], [-19.89, 6.879, 20.475], [-19.609, 11.532, 20.475], [-21.364, 9.464, 20.475], [-23.119, 7.396, 20.475], [-22.839, 12.05, 20.475], [-24.594, 9.981, 20.475], [-26.349, 7.913, 20.475], [-26.069, 12.567, 20.475], [-27.824, 10.498, 20.475], [-29.579, 8.43, 20.475], [-29.299, 13.084, 20.475], [-16.38, 11.015, 20.475], [-15.045, 6.103, 22.806], [-16.52, 8.688, 22.806], [-18.275, 6.62, 22.806], [-17.994, 11.274, 22.806], [-19.749, 9.206, 22.806], [-21.504, 7.137, 22.806], [-21.224, 11.791, 22.806], [-22.979, 9.723, 22.806], [-24.734, 7.654, 22.806], [-24.454, 12.308, 22.806], [-26.209, 10.24, 22.806], [-27.964, 8.171, 22.806], [-27.684, 12.825, 22.806], [-29.439, 10.757, 22.806]]}, "structure_relaxed_by_DFT": {"cell_angstrom": [[-1.195, 7.239, 0.0], [-14.675, 0.0, 0.0], [0.0, 0.0, 28.306]], "elements": ["Si", "Si", "Pd", "Pd", "Pd", "Pd", "Pd", "Pd", "Pd", "Pd", "Pd", "Pd", "Pd", "Pd", "Si", "Si", "Si", "Si", "Si", "Si", "Pd", "Pd", "Pd", "Pd", "Pd", "Pd", "Pd", "Pd", "Pd", "Pd", "Pd", "Pd", "Si", "Si", "Si", "Si", "Si", "Si", "Pd", "Pd", "Pd", "Pd", "Pd", "Pd", "Pd", "Pd", "Pd", "Pd", "Pd", "Pd", "Si", "Si", "Si", "Si", "Si", "Si", "Pd", "Pd", "Pd", "Pd", "Pd", "Pd", "Pd", "Pd", "Pd", "Pd", "Pd", "Pd", "Si", "Si", "Si", "Si", "Nb", "Nb", "Nb", "Nb", "Nb", "Nb", "Nb", "Nb", "Nb", "Nb", "Nb", "Nb", "Nb", "Nb", "Nb", "Nb", "Nb", "Nb", "Nb", "Nb", "Nb", "Nb", "Nb", "Nb", "Nb", "Nb", "Nb", "Nb", "Nb", "Nb", "Nb", "Nb", "Nb", "Nb", "Nb", "Nb", "Nb", "Nb", "Nb", "Nb", "Nb", "Nb", "Nb", "Nb", "Nb", "Nb", "Nb", "Nb", "Nb", "Nb", "Nb", "Nb", "Nb", "Nb", "Nb", "Nb"], "positions_angstrom": [[-2.716, 5.429, 5.525], [-10.053, 5.429, 5.525], [-1.208, 7.215, 5.5], [-8.545, 7.215, 5.5], [-5.595, 2.074, 5.972], [-12.932, 2.074, 5.972], [-5.034, 4.941, 5.963], [-12.371, 4.941, 5.963], [-2.824, 3.063, 5.966], [-10.161, 3.063, 5.966], [-2.591, 0.247, 6.527], [-9.928, 0.247, 6.527], [-7.85, 4.726, 6.533], [-15.187, 4.726, 6.533], [-0.731, 2.037, 6.469], [-8.068, 2.037, 6.469], [-6.381, 6.849, 6.421], [-13.719, 6.849, 6.421], [-4.485, 3.353, 7.716], [-11.822, 3.353, 7.716], [-2.925, 5.198, 7.933], [-10.262, 5.198, 7.933], [-7.305, 0.107, 8.315], [-14.642, 0.107, 8.315], [-6.812, 2.895, 8.343], [-14.149, 2.895, 8.343], [-4.584, 0.98, 8.31], [-11.921, 0.98, 8.31], [-2.254, 2.586, 8.727], [-9.591, 2.586, 8.727], [-5.613, 5.437, 8.727], [-12.95, 5.437, 8.727], [-3.669, 7.206, 8.978], [-11.006, 7.206, 8.978], [-0.825, 4.793, 8.978], [-8.162, 4.793, 8.978], [-6.157, 1.378, 10.15], [-13.516, 1.358, 10.069], [-4.57, 3.253, 10.207], [-11.933, 3.212, 10.192], [-2.825, 5.346, 10.807], [-10.234, 5.368, 10.863], [-1.176, 0.908, 10.724], [-8.451, 0.908, 10.727], [-7.501, 6.25, 10.716], [-14.808, 6.25, 10.682], [-7.299, 3.452, 11.118], [-14.722, 3.471, 11.092], [-3.951, 0.598, 11.062], [-11.2, 0.454, 11.051], [-5.289, 5.35, 11.254], [-12.708, 5.198, 11.342], [-2.498, 2.849, 11.36], [-9.737, 2.905, 11.234], [-1.728, 6.647, 12.612], [-9.106, 6.633, 12.704], [-6.228, 1.183, 12.716], [-13.517, 1.271, 12.454], [-4.744, 3.634, 13.046], [-11.572, 3.215, 12.959], [-4.012, 6.398, 13.275], [-11.484, 6.032, 13.374], [-1.989, 4.275, 13.32], [-9.094, 4.323, 13.294], [-6.71, 5.784, 13.309], [-14.311, 5.789, 13.336], [-1.353, 1.594, 13.421], [-9.186, 1.42, 13.322], [-7.08, 3.174, 13.604], [-14.019, 3.368, 13.493], [-3.873, 1.383, 13.471], [-11.608, 0.776, 13.64], [-16.713, 6.389, 15.528], [-18.268, 8.984, 15.771], [-20.011, 6.866, 15.633], [-19.618, 11.596, 15.56], [-21.362, 9.441, 15.564], [-23.129, 7.383, 15.45], [-22.895, 12.012, 15.745], [-24.586, 9.963, 15.733], [-26.238, 7.907, 15.832], [-26.039, 12.536, 15.7], [-27.844, 10.503, 15.6], [-29.611, 8.43, 15.476], [-29.191, 13.102, 15.746], [-16.428, 11.047, 15.698], [-15.048, 6.126, 17.976], [-16.529, 8.685, 17.977], [-18.282, 6.62, 17.975], [-18.002, 11.299, 17.985], [-19.767, 9.203, 18.007], [-21.524, 7.124, 17.984], [-21.206, 11.791, 18.002], [-22.952, 9.727, 18.019], [-24.701, 7.666, 18.04], [-24.469, 12.328, 18.044], [-26.223, 10.246, 18.026], [-27.993, 8.167, 17.994], [-27.676, 12.805, 18.033], [-29.452, 10.752, 17.977], [-16.657, 6.361, 20.332], [-18.132, 8.946, 20.332], [-19.886, 6.878, 20.332], [-19.606, 11.532, 20.332], [-21.361, 9.463, 20.332], [-23.116, 7.395, 20.332], [-22.836, 12.049, 20.332], [-24.591, 9.98, 20.332], [-26.346, 7.912, 20.332], [-26.066, 12.566, 20.332], [-27.821, 10.498, 20.332], [-29.576, 8.429, 20.332], [-29.296, 13.083, 20.332], [-16.376, 11.015, 20.332], [-15.042, 6.102, 22.663], [-16.516, 8.688, 22.663], [-18.272, 6.619, 22.663], [-17.991, 11.273, 22.663], [-19.746, 9.205, 22.663], [-21.502, 7.136, 22.663], [-21.221, 11.79, 22.663], [-22.976, 9.722, 22.663], [-24.731, 7.654, 22.663], [-24.451, 12.307, 22.663], [-26.206, 10.239, 22.663], [-27.961, 8.171, 22.663], [-27.681, 12.824, 22.663], [-29.436, 10.756, 22.663]]}, "notes_on_the_results": {"warnings": ["The ceramic itself would cleave for less than the work of adhesion, at 3.51 J/m².", "By PET-MAD's energies of known phases, these two would react, by 0.22 eV an atom. This is their contact before any new phase has grown."]}, "run_times": ["search of a film's placings with PET-MAD (128 atoms): 126 s on 16 vCPUs (AMD EPYC).", "r²SCAN+rVV10 relaxation of a slab, 5 runs (56 to 128 atoms): 43 to 787 s each on 16 vCPUs (AMD EPYC, Intel Xeon)."]}